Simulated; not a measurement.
{"formula": "Cu4Zn5Si", "space_group": "C2/m", "property": "electric field gradients and quadrupole couplings", "method": {"name": "r²SCAN", "program": "dft", "known_error": "In our tests on 74 crystals, 83 quadrupole couplings of various elements lay typically 10% from the measured ones, and within 25% four times in five, though small ones can be far off."}, "notes": ["The gradients are for atoms at rest. Vzz is the tensor's principal value of largest size. A coupling is the size of eQVzz/h, for the isotope's tabulated quadrupole moment Q (Stone, IAEA, INDC(NDS)-0833, 2021). A site's number counts its element's sites in the structure's order."], "caution": "Some of these results are doubtful; see the notes after them.", "structure": {"cell": {"a": 12.826, "b": 3.865, "c": 6.147, "beta": 117.63}, "sites": [["Cu", "4i", 0.1718, 0, 0.4297], ["Cu", "4i", 0.4844, 0, 0.7131], ["Zn", "2a", 0, 0, 0], ["Zn", "4i", 0.3176, 0, 0.2624], ["Zn", "4i", 0.3349, 0, 0.87], ["Si", "2c", 0, 0, 0.5]], "relaxed_in": "r²SCAN", "starting_structure": "a calculated one from the Alexandria database"}, "values": {"sites": {"Cu1": {"Vzz_1e21_V_per_m2": -0.93, "asymmetry": 0.3, "Vzz_axis": "along b", "isotope": "63Cu", "quadrupole_coupling_size_MHz": 4.95, "highest_NQR_line_MHz": 2.51}, "Cu2": {"Vzz_1e21_V_per_m2": 1.55, "asymmetry": 0.63, "Vzz_axis": "along c", "isotope": "63Cu", "quadrupole_coupling_size_MHz": 8.25, "highest_NQR_line_MHz": 4.39}, "Zn1": {"Vzz_1e21_V_per_m2": 6.16, "asymmetry": 0.01, "isotope": "67Zn", "quadrupole_coupling_size_MHz": 18.2, "highest_NQR_line_MHz": 5.45}, "Zn2": {"Vzz_1e21_V_per_m2": -4.99, "asymmetry": 0.19, "isotope": "67Zn", "quadrupole_coupling_size_MHz": 14.7, "highest_NQR_line_MHz": 4.39}, "Zn3": {"Vzz_1e21_V_per_m2": -3.47, "asymmetry": 0.23, "isotope": "67Zn", "quadrupole_coupling_size_MHz": 10.2, "highest_NQR_line_MHz": 3.04}, "Si": {"Vzz_1e21_V_per_m2": 4.41, "asymmetry": 0.32}}}, "ground_state": {"method": "r²SCAN", "program": "dft", "energy_above_hull_meV_per_atom": 89, "magnetic_order": "none"}, "notes_on_the_results": {"notes": ["By Löwdin's projections, Cu1's d orbitals hold 9.78 electrons, and dxy + dx²−y² − (dxz + dyz)/2 − dz² is −0.03, with z along the axis of Vzz; Cu2's d orbitals hold 9.77 electrons, and dxy + dx²−y² − (dxz + dyz)/2 − dz² is 0.00, with z along the axis of Vzz. These counts move charge from anions to cations, so they compare only between sites with like neighbours, and to about 0.03 electron. A positive imbalance makes Vzz more positive, but uneven p orbitals, which aren't counted, often outweigh it.", "At Zn1, Zn2, Zn3 and Si, a coarser mesh of k-points may change the gradient by up to a quarter, or by 0.04 × 10²¹ V/m² where it is small."]}, "run_times": {"this_property": ["r²SCAN single point with electric field gradients, 2 runs (10 atoms): 68 s (1,536 k-points) and 1.7 min (3,000 k-points) on 16 vCPUs (Intel Xeon).", "r²SCAN single point (10 atoms, 648 k-points): 17 s on 16 vCPUs (Intel Xeon).", "Together these used 49 vCPU-minutes."]}}